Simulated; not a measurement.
{"formula": "Cu3NbSeS3", "space_group": "R3m", "property": "lattice thermal conductivity", "of": {"temperature_K": 600}, "method": {"name": "the phonons' Boltzmann equation with three-phonon, four-phonon and isotope scattering, and wave-like tunnelling between branches, on forces from r²SCAN", "program": "The DFT code, phono3py 4.13 and FourPhonon 1.3, with our own scripts for the force constants", "known_error": "In our test of r²SCAN near 300 K on 7 crystals with such strongly damped phonons, it was typically a factor of 1.4 from the measured value, and mostly too low."}, "notes": ["Se and S are ordered here on sites with like surroundings, over which a real sample may mix them at random. The conductivity is the ordered model's. Scattering by disorder is left out, so the disordered alloy's may be several times lower, above all where it mixes unlike masses.", "The conductivity is a mean over directions, for the perfect lattice as it is at 0 K, whether or not that survives to this temperature.", "The force constants were fitted to the forces in 170 randomly displaced supercells, with Born charges found by perturbation theory with r²SCAN.", "The strongest bonds set the cubic forces' share, which says little of a loosely held atom.", "The carriers' medians are weighted by the heat that each mode carries, and that of the free path needn't be the product of the other two. These medians follow whichever modes still carry the heat, so more scattering can raise them.", "Branches are counted from the lowest at each wavevector.", "The phonons' mesh has 1,701 wavevectors, and a listed mode's share of the heat is that of all its equivalent wavevectors together. The modes nearest Γ also stand for the longer waves that the mesh misses, so their shares, and those of the lowest frequencies, depend on the mesh. The four-phonon rates are sampled at random, so the lifetime and share of a mode that is scattered mostly that way can be far off.", "Tunnelling between branches is in the conductivity, and is left out of the shares of the heat and of the medians.", "Wavevectors q are in the reciprocal axes of the conventional cell.", "The remaining notes are on the crystal's structure and ground state.", "r²SCAN puts Cu's and Ag's filled d levels too high, so such a compound's gap is typically 0.6 to 1.1 eV too narrow, and can close."], "caution": "Some of these results are doubtful; see the notes after them.", "values": {"conductivity_W_per_m_K": 2.2, "conductivity_by_axis_W_per_m_K": {"a": 2.1, "b": 2.1, "c": 2.3}, "isotopically_pure_conductivity_W_per_m_K": 2.2, "conductivity_in_100_nm_grains_W_per_m_K": 1.5, "conductivity_by_axis_within_one_100_nm_grain_W_per_m_K": {"a": 1.5, "b": 1.5, "c": 1.6}, "frequency_below_which_heat_is_carried_in_100_nm_grains_cm-1": {"50%": 45, "90%": 70}, "percent_of_heat_by_the_lowest_three_branches_in_100_nm_grains": 93, "lattice_thermal_diffusivity_mm2_per_s": 1.1, "isochoric_heat_capacity_MJ_per_m3_K": 1.91, "heat_carriers": {"median_free_path_nm": 36, "median_speed_km_per_s": 2.3, "median_lifetime_ps": 14, "percent_of_heat_capacity_that_carries_half_the_heat": 0.66}, "frequency_below_which_heat_is_carried_cm-1": {"50%": 39, "90%": 64}, "percent_of_heat_by_frequency_cm-1": {"0 to 20": 11, "20 to 30": 22, "30 to 40": 18, "40 to 50": 21, "50 to 60": 14, "60 to 70": 6, "70 to 80": 3, "over 80": 4}, "percent_of_heat_by_branch": {"1": 30, "2": 33, "3": 31, "4": 2, "5": 1, "6": 0, "7 to 24": 1}, "modes_that_carry_the_most_heat": [{"branch": 3, "at": "q = (1/9, 0, 0)", "equivalent_wavevectors": 6, "frequency_cm-1": 22, "speed_km_per_s": 4.1, "lifetime_ps": 48, "percent_of_heat": 6.3}, {"branch": 3, "at": "q = (0, 0, 1/7)", "equivalent_wavevectors": 2, "frequency_cm-1": 20, "speed_km_per_s": 3.9, "lifetime_ps": 77, "percent_of_heat": 3.1}, {"branch": 2, "at": "q = (1/9, 0, 0)", "equivalent_wavevectors": 6, "frequency_cm-1": 15, "speed_km_per_s": 2.8, "lifetime_ps": 50, "percent_of_heat": 3.0}, {"branch": 3, "at": "q = (1/9, 0, 1/7)", "equivalent_wavevectors": 6, "frequency_cm-1": 33, "speed_km_per_s": 4.2, "lifetime_ps": 20, "percent_of_heat": 2.3}, {"branch": 3, "at": "q = (1/9, 1/9, 1/7)", "equivalent_wavevectors": 12, "frequency_cm-1": 44, "speed_km_per_s": 3.8, "lifetime_ps": 13, "percent_of_heat": 2.0}, {"branch": 2, "at": "q = (0, 1/9, 1/7)", "equivalent_wavevectors": 6, "frequency_cm-1": 21, "speed_km_per_s": 2.8, "lifetime_ps": 36, "percent_of_heat": 1.9}, {"branch": 1, "at": "q = (1/9, 0, 0)", "equivalent_wavevectors": 6, "frequency_cm-1": 13, "speed_km_per_s": 2.5, "lifetime_ps": 40, "percent_of_heat": 1.9}, {"branch": 1, "at": "q = (1/9, 1/9, 1/7)", "equivalent_wavevectors": 12, "frequency_cm-1": 24, "speed_km_per_s": 2.3, "lifetime_ps": 33, "percent_of_heat": 1.8}], "heat_capacity_weighted_anharmonic_linewidth_percent_of_frequency": 6.0, "that_linewidth_without_four_phonon_scattering_percent": 3.5, "cubic_forces_at_classical_thermal_displacements_percent_of_harmonic": 26, "four_phonon_percent_of_heat_carrying_phonons_scattering": 16, "tunnelling_percent_of_conductivity": 6}, "structure": {"cell": {"a": 7.885, "c": 9.412}, "sites": [["Cu", "9b", 0.1637, 0.8363, 0], ["Nb", "3a", 0, 0, 0.1705], ["Se", "3a", 0, 0, 0.4296], ["S", "9b", 0.1743, 0.8257, 0.7528]], "relaxed_in": "r²SCAN", "starting_structure": "a calculated one from the Open Quantum Materials Database"}, "ground_state": {"method": "r²SCAN", "program": "dft", "energy_above_hull_meV_per_atom": 0, "magnetic_order": "none"}, "notes_on_the_results": {"notes": ["The conductivity would be 20% higher without four-phonon scattering, and unchanged in the relaxation-time approximation.", "Our own correction for the longest sound waves, which phono3py's mesh samples poorly, gives 11% of the conductivity.", "The grains' walls are taken to scatter every phonon. The conductivity in grains includes 0.13 W/(m K) of tunnelling, which was calculated again with the walls' scattering added to the modes' widths. The values by axis within one grain include tunnelling.", "Tunnelling isn't calculated again for the mean values without four-phonon scattering and with one isotope of each element, but is held at 0.13 W/(m K).", "By the fitted force constants, the lowest optical mode at Γ is 85 cm⁻¹, with 80% of its kinetic energy on Cu and 12% on Se; and the lowest mode of the waves that double the cell, at q = (0, 1/2, 1), is 44 cm⁻¹, with 66% of its kinetic energy on Cu, 17% on Se and 17% on S. A mode can be low because its atoms are heavy, so these shares needn't show which atom is held most loosely.", "At 600 K its phonons are strongly damped. Heat then also shifts their frequencies, which is left out, and can change the value by a third or more.", "A separate calculation of its harmonic spectrum, by frozen waves, found no imaginary mode at its own wavevectors."]}, "run_times": {"this_property": ["Drawing of randomly displaced supercells: 2 s on 4 vCPUs (AMD EPYC).", "r²SCAN single point, 58 runs: from 7 s (40 atoms, 9 k-points) to 18 s (32 atoms, 18 k-points) on 16 vCPUs (AMD EPYC), summing to 11 min.", "r²SCAN single point, 116 runs: from 12 s (24 atoms, 2×2×2 k-mesh) to 33 s (40 atoms, 2×2×2 k-mesh) on 4 vCPUs (AMD EPYC), summing to 44 min.", "r²SCAN DFPT permittivity and Born charges with their ground state (8 atoms, 108 k-points, further k-points of its own for the field's response): 18 s on 16 vCPUs (AMD EPYC).", "phono3py and FourPhonon, phonon Boltzmann transport with three-phonon scattering and randomly sampled four-phonon processes, after a fit of force constants to given forces (8 atoms, 1,701 three-phonon q-points): 3.5 min on 16 vCPUs (AMD EPYC).", "Together these used 6.9 vCPU-hours."]}}